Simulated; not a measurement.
{"material": "HfZn₂ on AlN(000-1)", "family": "contacts to nitride semiconductors", "design": {"semiconductor": "AlN", "face": "(000-1)", "contact": "HfZn2"}, "name": "HfZn₂ on AlN(000-1)", "semiconductor": "AlN", "semiconductor_face": "(000-1)", "contact": "HfZn2", "contact_structure": "relaxed from COD 7221109", "contact_space_group": "Fd-3m", "spin": "none, so any magnetic order is left out", "terminating_element": null, "segregated_element": null, "method": "Periodic cells of alternating semiconductor and contact, each with two interfaces and its own orientation of the contact, which takes the strain. The learned potential PET-MAD chose each cell's endings and arrangement. Our DFT code then relaxed all but the semiconductor's middle in r²SCAN (PAW, 480 eV). A barrier joins r²SCAN's Fermi level to the bulk's HSE06 band edges through the electrostatic potential in that middle, with spin–orbit coupling in the valence edge. It is the named face's, and the interface energy is the mean of that face's and the opposite one's. The interface energy is against the bulk semiconductor and the strained contact, whose strain energy is the learned potential's, at the chemical potentials given, which are in the middle of any range that is left free, and against the pure element for any added atoms. That with no reservoir has each cell at the potentials that favour it least, of those that the two crystals allow. A relaxation has settled once its forces are under 0.12 eV/Å and the next step promises under 0.03 eV, or once they are under 0.35 eV/Å and two steps have gained under 0.03 eV.", "check_against_measurements": {"summary": "This method failed its comparison with measurements on such contacts. Against published electron barriers of 13 contacts on GaN and AlN, it was 1.16 eV off (root mean square), though studies of n-type and p-type layers differ by more than that among themselves. Within one study, the difference between two contacts was 1.00 eV off, which is worse than the 0.42 eV of predicting none. AlGaN₂, BN, most compounds and interface energies are unchecked. That comparison came before the search was made to favour stoichiometric faces, and a rerun of most of its cases was still worse than predicting none. The calculated gaps of GaN and AlN are 3.15 and 5.61 eV, against a measured 3.43 (Liu et al., MRS Proceedings) and 6.02 (Physical Review B 82, 075208, 2010). So these values are this method's, and aren't known to be a real contact's.", "properties": {}}, "notes": ["with one cell, the barrier is that of the arrangement found, and another search could give a different one", "on this polar face the barrier is rough, as the potential's slope in the semiconductor's middle is followed in a straight line to the face", "every interface is clean and at 0 K; the search lets the outer 3 to 4 Å of each crystal mix, which for a reactive metal can take up most or all of the contact, as that may be only 11 Å thick", "the search is short and can miss the lowest arrangement, and the barriers have no image lowering or band bending", "the k-mesh is shifted to leave out the zone's centre, so states at a band's very edge aren't sampled; a negative barrier means that the Fermi level lies in the band, and its size is rough", "VASP supplied the band edges' small steps from the k-mesh to the true extrema, and the spin–orbit shift", "in choosing the cells, any more or less N than a stoichiometric face has was priced at whichever end of the semiconductor's range of chemical potentials favours it least", "the search could add or remove outer atoms, so the element that meets the contact needn't be the one that usually ends this face"], "electron_barrier_eV": 2.97, "hole_barrier_eV": 2.64, "hse06_band_gap_eV": 5.61, "interface_energy_J_per_m2": 0.77, "interface_energy_with_no_reservoir_J_per_m2": 1.36, "values_are": "means over the cells", "cells_without_a_result": 0, "barrier_standard_error_eV": 0.27, "barrier_standard_error_is": "from the 0.27 eV by which such a contact's cells usually scatter", "chemical_potentials_against_the_elements_eV": {"Al": -1.63, "N": -1.63, "Hf": -0.38, "Zn": -0.19}, "cells": [{"contact_face": "(111)", "contact_strains_percent": [4.5, 4.5], "area_angstrom2": 25.1, "formula": "Al26Hf6N27Zn13", "electron_barrier_eV": 2.97, "hole_barrier_eV": 2.64, "interface_energy_J_per_m2": 0.77, "rough_electron_barrier_at_the_opposite_face_eV": 2.06, "k_mesh": [6, 6, 1], "largest_force_eV_per_angstrom": 0.022, "relaxation_settled": true, "thickest_mixed_layer_angstrom": 0.0, "contact_atoms": 19, "contact_atoms_over_3.6_angstrom_from_the_semiconductors": 12, "structure_from_the_learned_potential": {"lattice_angstrom": [[4.659, 2.69, 0.0], [-4.659, 2.69, 0.0], [-1.565, 0.874, 34.888]], "species": ["Hf", "Zn", "Zn", "Zn", "Hf", "Al", "Al", "N", "N", "N", "Al", "Al", "Al", "N", "N", "N", "Al", "Al", "Al", "N", "N", "N", "Al", "Al", "Al", "N", "N", "N", "Al", "Al", "Al", "N", "N", "N", "Al", "Al", "Al", "N", "N", "N", "Al", "Al", "Al", "N", "N", "N", "Al", "Al", "Al", "N", "N", "N", "Al", "Al", "Al", "N", "N", "N", "Zn", "Zn", "Hf", "Zn", "Zn", "Zn", "Hf", "Zn", "Hf", "Zn", "Zn", "Zn", "Hf", "Zn"], "cartesian_positions_angstrom": [[1.557, 2.703, -14.128], [-3.145, 2.66, -12.696], [-0.795, 4.107, -12.696], [-0.718, 1.352, -12.692], [1.554, 2.69, -10.688], [-1.55, 2.688, -10.289], [4.66, 2.689, -10.273], [-0.011, 3.593, -9.66], [-3.105, 3.571, -9.662], [-1.54, 0.902, -9.659], [1.554, 0.905, -7.737], [0.007, 3.581, -7.737], [3.098, 3.583, -7.736], [-4.659, 2.689, -7.185], [-1.553, 2.69, -7.184], [1.553, 2.689, -7.167], [-1.552, 2.69, -5.264], [0.001, -0.0, -5.264], [1.554, 2.689, -5.256], [1.553, 0.894, -4.691], [-1.551, 0.897, -4.691], [-0.001, 3.586, -4.691], [1.553, 0.897, -2.781], [-1.553, 0.897, -2.781], [0.0, 3.586, -2.781], [-1.553, 2.69, -2.193], [0.0, 0.0, -2.193], [1.553, 2.69, -2.193], [-1.553, 2.69, -0.294], [0.0, 0.0, -0.294], [1.553, 2.69, -0.294], [1.553, 0.897, 0.294], [-1.553, 0.897, 0.294], [0.0, 3.586, 0.294], [1.553, 0.897, 2.193], [-1.553, 0.897, 2.193], [0.0, 3.586, 2.193], [-1.553, 2.69, 2.781], [0.0, 0.0, 2.781], [1.553, 2.69, 2.781], [-1.55, 2.688, 4.676], [-0.001, -0.001, 4.676], [1.555, 2.693, 4.676], [1.553, 0.897, 5.266], [-1.552, 0.896, 5.285], [0.0, 3.585, 5.281], [-3.106, 3.587, 7.149], [-0.0, 3.587, 7.174], [-1.552, 0.897, 7.18], [1.55, 2.675, 7.776], [-4.644, 2.695, 7.776], [-1.565, 2.699, 7.776], [1.551, 2.694, 9.657], [0.0, 5.374, 9.658], [-1.545, 2.69, 9.659], [-1.552, 0.896, 10.177], [0.002, 3.586, 10.21], [1.554, 0.896, 10.393], [3.102, 3.582, 12.128], [-0.002, 3.589, 12.181], [1.556, 0.897, 12.483], [-0.798, 2.205, 14.132], [1.591, 3.592, 14.134], [3.857, 2.278, 14.136], [1.544, 0.893, 15.623], [-0.006, 3.584, 16.119], [3.102, 3.585, 16.644], [-1.557, 3.587, 18.172], [0.77, 4.927, 18.17], [0.77, 2.242, 18.172], [3.095, 3.582, 19.68], [1.545, 0.891, 20.212]]}, "structure_relaxed_in_r2scan": {"lattice_angstrom": [[4.659, 2.69, 0.0], [-4.659, 2.69, 0.0], [-1.573, 0.89, 34.902]], "species": ["Hf", "Zn", "Zn", "Zn", "Hf", "Al", "Al", "N", "N", "N", "Al", "Al", "Al", "N", "N", "N", "Al", "Al", "Al", "N", "N", "N", "Al", "Al", "Al", "N", "N", "N", "Al", "Al", "Al", "N", "N", "N", "Al", "Al", "Al", "N", "N", "N", "Al", "Al", "Al", "N", "N", "N", "Al", "Al", "Al", "N", "N", "N", "Al", "Al", "Al", "N", "N", "N", "Zn", "Zn", "Hf", "Zn", "Zn", "Zn", "Hf", "Zn", "Hf", "Zn", "Zn", "Zn", "Hf", "Zn"], "cartesian_positions_angstrom": [[1.561, 2.689, -14.086], [-3.153, 2.605, -12.694], [-0.827, 4.116, -12.693], [-0.676, 1.352, -12.694], [1.551, 2.691, -10.672], [-1.554, 2.69, -10.345], [4.66, 2.69, -10.322], [-0.025, 3.596, -9.655], [-3.102, 3.563, -9.655], [-1.533, 0.912, -9.656], [1.555, 0.902, -7.754], [0.003, 3.583, -7.754], [3.1, 3.586, -7.755], [-4.659, 2.691, -7.178], [-1.553, 2.69, -7.174], [1.552, 2.69, -7.166], [-1.553, 2.689, -5.268], [0.001, 0.001, -5.27], [1.552, 2.691, -5.265], [1.554, 0.897, -4.685], [-1.552, 0.896, -4.685], [-0.002, 3.588, -4.685], [1.553, 0.897, -2.781], [-1.553, 0.897, -2.781], [0.0, 3.586, -2.781], [-1.553, 2.69, -2.193], [0.0, 0.0, -2.193], [1.553, 2.69, -2.193], [-1.553, 2.69, -0.294], [0.0, 0.0, -0.294], [1.553, 2.69, -0.294], [1.553, 0.897, 0.294], [-1.553, 0.897, 0.294], [0.0, 3.586, 0.294], [1.553, 0.897, 2.193], [-1.553, 0.897, 2.193], [0.0, 3.586, 2.193], [-1.553, 2.69, 2.781], [0.0, 0.0, 2.781], [1.553, 2.69, 2.781], [-1.55, 2.687, 4.684], [-0.002, -0.002, 4.684], [1.554, 2.694, 4.684], [1.554, 0.897, 5.251], [-1.552, 0.896, 5.278], [-0.0, 3.586, 5.273], [-3.105, 3.586, 7.143], [0.001, 3.585, 7.182], [-1.551, 0.896, 7.191], [1.552, 2.669, 7.752], [-4.638, 2.696, 7.752], [-1.568, 2.703, 7.752], [1.551, 2.685, 9.658], [0.007, 5.378, 9.658], [-1.552, 2.693, 9.658], [-1.552, 0.895, 10.124], [0.001, 3.586, 10.159], [1.556, 0.895, 10.386], [3.112, 3.587, 12.084], [0.011, 3.586, 12.136], [1.555, 0.895, 12.505], [-0.8, 2.21, 14.12], [1.597, 3.58, 14.119], [3.868, 2.278, 14.123], [1.549, 0.899, 15.675], [0.002, 3.584, 16.13], [3.098, 3.589, 16.619], [-1.564, 3.586, 18.191], [0.753, 4.924, 18.195], [0.746, 2.238, 18.197], [3.073, 3.577, 19.667], [1.538, 0.891, 20.226]]}}], "notes_on_the_results": {"notes": ["the search could add or remove atoms at the chemical potentials given, as if from a reservoir, and the interface energy includes what that gained; had the two crystals been their only source, with pure elements left over, the same cells would give 1.36 J/m², or less if those elements reacted in turn"]}, "run_times": ["structure search with the learned potential PET-MAD (72 atoms): 537 s on 16 vCPUs (AMD EPYC).", "r²SCAN relaxation in our DFT code (72 atoms): 209 s on 16 vCPUs (AMD EPYC).", "r²SCAN single point in our DFT code (72 atoms): 255 s on 16 vCPUs (Intel Xeon)."]}